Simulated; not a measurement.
{"formula": "MgFe2O4", "space_group": "Imma", "property": "relaxed structure and ground state", "method": {"name": "vdW-DF-cx", "program": "VASP 6.6.1", "in_general": "The crystal is relaxed with density functional theory in VASP, a plane-wave PAW code, using vdW-DF-cx, a nonlocal van der Waals functional, with spin. DFT starts from a learned potential's guess (PET-MAD or PET-OMat) where that lies near the starting structure, and from the starting structure too where the guess goes far. A few collinear magnetic orders are tried wherever a moment survives, and the relaxation keeps the starting symmetry unless such an order lowers it. All this is at 0 K, for perfectly ordered crystals, without zero-point energy, spin–orbit coupling or a Hubbard U. VASP gives the energies, forces and stresses, and our own optimiser moves the atoms and the cell, with the stress corrected for the finite cutoff.", "caveats": ["This functional's exchange is a GGA's, which makes a magnetic insulator's gap far too narrow, or closes it. In our test rev-vdW-DF2 gave NiCl₂ 1.0 eV, where HSE06 gave 4.2.", "The ground state's runs didn't search the filling of the open d or f shell, so a state of lower energy, perhaps with a gap, may have been missed.", "The real crystal is a cubic spinel that is mostly inverse, with Mg and Fe mixed on the octahedral sites. This is an ordered model of the wholly inverse one, in Imma, whose a and b axes lie at 45° to the cube's."]}, "notes": ["This functional's exchange is a GGA's, which makes a magnetic insulator's gap far too narrow, or closes it. In our test rev-vdW-DF2 gave NiCl₂ 1.0 eV, where HSE06 gave 4.2."], "values": {"volume_Å3_per_atom": 10.28, "density_g_per_cm3": 4.61, "formation_energy_eV_per_atom": -1.802, "band_gap_eV": 0.0, "magnetic_order": "ferrimagnetic", "net_spin_moment_μB_per_formula_unit": 0.1, "largest_atomic_spin_moment_μB": 3.38}, "structure": {"cell": {"a": 5.849, "b": 5.954, "c": 8.267}, "sites": [["Mg", "4a", 0, 0, 0], ["Fe", "4c", 0.25, 0.25, 0.25], ["Fe", "4e", 0, 0.25, 0.6217], ["O", "8h", 0, 0.0112, 0.2516], ["O", "8i", 0.2422, 0.25, 0.0148]], "relaxed_in": "vdW-DF-cx", "starting_structure": "a guess, made by putting its elements into the structure of NiFe2O4 from the Materials Project", "before_relaxation": {"space_group": "Imma", "cell": {"a": 5.936, "b": 5.939, "c": 8.341}, "sites": [["Mg", "4a", 0, 0, 0], ["Fe", "4c", 0.25, 0.25, 0.25], ["Fe", "4e", 0, 0.25, 0.6225], ["O", "8h", 0, 0.0135, 0.2477], ["O", "8i", 0.2404, 0.25, 0.0084]]}}, "notes_on_the_results": {"notes": ["Relaxed MgFe₂O₄: space group Imma, 14 atoms in the primitive cell, 10.28 Å³ per atom, 4.61 g/cm³", "Neighbours: Mg has 6 O (4 at 2.06 and 2 at 2.08 Å) [MgO₆ octahedron, angles 85 to 95°]. Fe1 has 6 O (2 at 1.94 and 4 at 2.04 Å) [FeO₆ octahedron]. Fe2 has 4 O at 1.88 Å [FeO₄ tetrahedron]. O1 has 3 Fe (1 at 1.88 and 2 at 2.04 Å) and 1 Mg at 2.08 Å. O2 has 2 Fe at 1.88 and 1.94 Å and 2 Mg at 2.06 Å. The shortest Fe–Fe distance is 2.92 Å, Mg–Fe 2.94 Å and Mg–Mg 2.98 Å.", "Formation energy: −1.802 eV per atom, from hcp Mg (space group P6_3/mmc), ferromagnetic bcc Fe (space group Im-3m) and O₂ molecules.", "Magnetism: ferrimagnetic, with a net moment of 0.10 μB per formula unit (μ₀M = 0.016 T). Spins are parallel out to 2.92 Å, and opposed in all of the Fe1–Fe2 pairs at 3.40 Å and in all at 3.48 Å. The moments within atomic spheres, whose radii are about 0.4 of each atom's shortest bond and so grow with it, are Fe1 −3.38, Fe2 3.28, O2 0.05 μB.", "This is the lowest state found from 26 collinear starts. On one structure close to the final one, rougher runs with fewer k-points give the states these energies in meV per Fe, by the share of pairs that are opposed: this order (none of Fe1–Fe1 at 2.92 Å, all of Fe1–Fe2 at 3.40 Å, all at 3.48 Å and none of Fe2–Fe2 at 3.59 Å), −312; none of Fe1–Fe1 at 2.92 Å, none of Fe1–Fe2 at 3.40 Å, all at 3.48 Å and all of Fe2–Fe2 at 3.59 Å, −143; all of Fe1–Fe1 at 2.92 Å, half of Fe1–Fe2 at 3.40 Å, half at 3.48 Å and none of Fe2–Fe2 at 3.59 Å, −115; parallel (1.4 to 3.3 μB on Fe), 0. With each relaxed and with the full k-points, this state lies 187 meV per Fe below the state whose large Fe spins are parallel. The list leaves out further states, from −109 up.", "Band gap (vdW-DF-cx): none, as the valence and conduction bands overlap, by at least 0.40 eV. The density of states at the Fermi level, averaged over about 0.1 eV, is 0.17 per eV per atom. Its spin polarisation is 6%, in favour of the minority spin. It isn't a half-metal: the minority spin has a gap of 0.63 eV, but the Fermi level lies 0.19 eV below it."]}, "run_times": {"this_calculation": ["The learned potential PET-OMat, first guess at the structure, which DFT may not use (14 atoms): 10 s on 4 vCPUs (AMD EPYC).", "VASP, vdW-DF-cx single point, 21 runs (14 atoms): from 65 s (3×3×3 k-mesh, spin-polarised, light settings) to 14 min (5×5×5 k-mesh, spin-polarised, light settings) on 16 vCPUs, summing to 98 min.", "VASP, vdW-DF-cx single point, 13 runs (28 atoms, spin-polarised, light settings): from 4.6 min (54 k-points) to 8.2 min (64 k-points) on 32 vCPUs, summing to 79 min.", "The learned potential PET-OMat, finite-difference Hessian to precondition DFT's relaxation, 7 runs: from 9 s to 12 s (both of those: 14 atoms) on 4 vCPUs (AMD EPYC), summing to 76 s.", "VASP, vdW-DF-cx relaxation, 5 runs (14 atoms, spin-polarised): from 13 min (144 k-points, 6 steps) to 30 min (5×5×5 k-mesh, 6 steps) on 16 vCPUs, summing to 1.8 h.", "VASP, vdW-DF-cx relaxation, 2 runs (28 atoms, spin-polarised): 38 min (36 k-points, 6 steps) and 53 min (72 k-points, 5 steps) on 32 vCPUs (AMD EPYC).", "VASP, vdW-DF-cx single point with band energies (14 atoms, 7×7×7 k-mesh, bands at 584 k-points, spin-polarised): 35 min on 16 vCPUs (AMD EPYC).", "Together these used 156 vCPU-hours."]}}